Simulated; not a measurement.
{"fragment": "HI", "formula": "HI", "face": "Cu(111)", "about": "Part of a network of reactions for the thermal atomic layer deposition of Cu on itself. The slab was cut from the crystal at rev-vdW-DF2's lattice (a = 3.608 Å), and is 6.2 Å thick, with its lowest 50% of atoms held. In rev-vdW-DF2's tests of this slab with Cl, CO and an adatom, a finer k-mesh than the energies' moved an energy of adsorption by up to 0.02 eV (1.4%), a wider cell (where the site was the same) by 0.03 eV (2.2%), and more held layers by 0.04 eV (3.0%), where the percentages are of those energies' mean size.", "method": "Plane-wave PAW DFT. rev-vdW-DF2 made the structures and vibrations, from starts that learned potentials proposed, and r²SCAN+rVV10, optB88-vdW and RPBE are single points on those structures. optB88-vdW is close kin to rev-vdW-DF2, so their agreement shows little, and RPBE has no dispersion, so it binds large fragments too weakly. A star marks what is adsorbed. Each fragment is alone in its cell on a clean face, where a film that grows is crowded and rough. Energies are electronic, with no zero-point energy unless they say so. The slab is Cu64, with its lowest 32 atoms held, in a cell of 0.90 nm² by 22.5 Å, with a dipole correction. Its k-mesh is 2×2 shifted for structures and 4×4 shifted for energies, which are extrapolated from a Gaussian smearing of 0.2 eV. Each energy had a search for lower electronic states. rev-vdW-DF2's also tested for a magnet, and the other methods have spin only where it found one. Free molecules and solids were relaxed in rev-vdW-DF2 too, in cells and meshes of their own, and each method has one cutoff for them and the slab. Atoms count as bonded within 1.22 times the sum of their covalent radii plus 0.1 Å, and hollows of different stacking aren't told apart. Wavenumbers are with the slab held still, so by the reduced mass the stretch of a bond to one of its atoms is too low, by up to about half where that atom is much the lighter.", "search": "The learned potential PET-MAD relaxed 32 starts, which were made by docking it at random sites. It then tried 16 changes to the lowest. Another learned potential relaxed 48 more starts. DFT relaxed 5 of the proposed structures.", "known_errors": ["Against 9 binding energies of H, O and small molecules on Ru, Rh and Ir, derived from measurements, the mean absolute error was 0.33 eV (29% of the mean size) in rev-vdW-DF2, 0.49 (43%) in r²SCAN+rVV10, 0.33 (29%) in optB88-vdW and 0.29 (25%) in RPBE. In rev-vdW-DF2, all of them were too strong. RPBE's error is mostly that of NH₃ and two alkanes, which it binds too weakly or not at all. In rev-vdW-DF2, 7 differences between them of over 0.2 eV (0.61 on average) were 25% off, and 100% had the right sign. So rev-vdW-DF2 missed our pass mark (0.2 eV and 25%, with differences under 50% off and 85% right in sign). Trends between faces are barely tested. No measured case had a halogen, a precursor or a large ligand, or was on Mo or a compound.", "A random 75 early fragments were searched again, about three times as hard and from another seed. In rev-vdW-DF2 that found a state over 0.1 eV lower (3% of a mean formation energy) in 6 of them, by at most 0.8 eV. The larger ones among them had had about 50 to 65 starts on PET-MAD, where later ones have 112."], "first_starts_that_became_something_else_on_PET-MAD": {"H* + I*": 22}, "adsorption_energy_eV": {"reaction": "HI(g) → HI*", "rev-vdW-DF2": -0.33, "r²SCAN+rVV10": -0.46, "optB88-vdW": -0.36, "RPBE": 0.16, "range": "0.62 eV, 189% of their mean size (0.13 eV without RPBE)", "signs": "differ, but only by RPBE's"}, "desorption": {"about": "Whole, by detailed balance with an ideal gas, assuming that every collision sticks with no barrier, on 15 sites a nm². It may react sooner. The adsorbate's atoms vibrate harmonically on a rigid slab, with imaginary modes and those under 50 cm⁻¹ raised to that, which understates the entropy of what is loosely bound.", "°C": [200, 300, 400], "rev-vdW-DF2_zero_point_change_on_adsorbing_eV": 0.02, "free_energy_of_adsorption_at_10_Pa_eV": {"rev-vdW-DF2": [0.66, 0.86, 1.05], "r²SCAN+rVV10": [0.53, 0.73, 0.93], "optB88-vdW": [0.63, 0.83, 1.02]}, "log10_rate_constant_per_s": {"rev-vdW-DF2": [10.9, 11.3, 11.6], "r²SCAN+rVV10": [9.6, 10.2, 10.7], "optB88-vdW": [10.6, 11.1, 11.4], "range": [1.3, 1.1, 0.9]}, "unbound_at_this_structure_or_too_weakly_bound_for_a_rate_in": ["RPBE"]}, "in_rev-vdW-DF2": {"bonded": "I to 1 Cu", "bonds_to_the_slab_Å": {"I1–Cu(s)": [2.79]}, "own_bonds_Å": {"I1–H2": 1.65}, "bader_charge_e": 0.09, "bader_charges_e": {"I1": 0.14, "H2": -0.05}, "work_function_eV": {"clean": 5.02, "with_it": 4.42}, "d_band_centre_of_the_bonded_atoms_when_clean_eV": -2.44, "largest_move_of_a_slab_atom_Å": 0.06, "wavenumbers_cm-1": "9 16 52 64 228 2074", "structure_Å": "I1 0.00 0.00 2.82; H2 0.45 1.44 3.50; Cu(s) 0.12 0.32 0.05"}, "run_times": ["a search for a fragment's poses with the learned potential PET-MAD (66 atoms): 184 s on 16 vCPUs (AMD EPYC).", "relaxations with a learned potential, and not DFT (66 atoms): 5 s on one shared H100.", "rev-vdW-DF2 relaxation of a slab, 6 runs (64 to 66 atoms): 33 to 180 s each on 16 vCPUs (AMD EPYC, Intel Xeon).", "rev-vdW-DF2 single point on a slab, with a search for lower electronic states, 3 runs (64 to 66 atoms): 61 to 487 s each on 16 vCPUs (AMD EPYC, Intel Xeon).", "r²SCAN+rVV10 single point on a slab, with a search for lower electronic states, 2 runs (64 to 66 atoms): 156 to 336 s each on 16 vCPUs (AMD EPYC, Intel Xeon).", "optB88-vdW single point on a slab, with a search for lower electronic states, 2 runs (64 to 66 atoms): 51 to 65 s each on 16 vCPUs (AMD EPYC).", "RPBE single point on a slab, with a search for lower electronic states, 2 runs (64 to 66 atoms): 42 to 75 s each on 16 vCPUs (AMD EPYC).", "rev-vdW-DF2 force constants of an adsorbate by finite differences in the DFT code (66 atoms): 109 s on 16 vCPUs (AMD EPYC)."]}